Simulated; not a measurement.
{"formula": "La6Ni4RuAl3Sn", "space_group": "P-6m2", "property": "Mössbauer parameters", "of": {"nucleus": "119Sn"}, "method": {"name": "r²SCAN", "program": "dft", "known_error": "In our tests its isomer shifts missed 27 measured ones by 0.12 mm/s on average, and its splittings were typically a quarter off, and too large for tin(II)."}, "notes": ["The parameters are for atoms at rest. Velocities are for the γ ray of 23.87 keV. The splitting has the sign of eQVzz, for the excited level's tabulated quadrupole moment Q of −132 mb (Stone, IAEA, INDC(NDS)-0833, 2021).", "The isomer shift is against CaSnO₃ or SnO₂, from the density at the nucleus by a straight line that is fitted to the measured shifts of 27 sites. How well it ranks similar crystals hasn't been tested.", "Spin–orbit coupling is left out, which can move the gradients at and beside Sn. In our tests it moved some heavy elements' by next to nothing, and Bi's in Bi₂Se₃ by over half."], "values": {"sites": {"Sn": {"isomer_shift_mm_per_s": 1.92, "quadrupole_splitting_mm_per_s": -0.89, "Vzz_1e21_V_per_m2": 10.7, "asymmetry": 0, "Vzz_axis": "along c"}}}, "structure": {"cell": {"a": 9.596, "c": 4.275}, "sites": [["La", "3j", 0.8268, 0.1732, 0], ["La", "3k", 0.4591, 0.5409, 0.5], ["Ni", "1a", 0, 0, 0], ["Ni", "3j", 0.1759, 0.8241, 0], ["Ru", "1c", "1/3", "2/3", 0], ["Al", "3k", 0.0947, 0.9053, 0.5], ["Sn", "1f", "2/3", "1/3", 0.5]], "relaxed_in": "r²SCAN", "starting_structure": "a calculated one from the Materials Project"}, "ground_state": {"method": "r²SCAN", "program": "dft", "energy_above_hull_meV_per_atom": 36, "magnetic_order": "none"}, "notes_on_the_results": {"notes": ["By Löwdin's projections, Sn's valence shell holds 1.39 s and 3.14 p electrons, of which the p orbital along the axis of Vzz holds 0.98 electrons, and the two across it 1.08 each on average. These counts move charge from anions to cations, so they compare only between sites with like neighbours, and to about 0.03 electron. In our tests an imbalance of under 0.2 electron followed the gradient poorly. In a few test crystals an s electron was worth about +3.6 mm/s of shift, and a p electron −0.4."]}, "run_times": {"this_property": ["r²SCAN single point with electric field gradients (15 atoms, 735 k-points): 36 s on 16 vCPUs (AMD EPYC).", "r²SCAN single point with electric field gradients (15 atoms, 324 k-points): 70 s on 4 vCPUs (AMD EPYC).", "r²SCAN single point (15 atoms, 324 k-points): 2.1 min on 4 vCPUs (Intel Xeon).", "Together these used 23 vCPU-minutes."]}}